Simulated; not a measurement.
{"formula": "InTe3", "space_group": "Cmcm", "property": "optical response and colour of a metal", "method": {"name": "r²SCAN+rVV10", "program": "dft", "known_error": "In our tests on 21 metals, its reflectance near 633 nm missed the measured one by 4 percentage points in the median, but by 19 to 28 in copper, TiN and AuAl₂, and in an earlier test by 38 in VN."}, "notes": ["The spectrum is that of independent particles, without local fields or spin–orbit coupling. The free electrons' damping isn't calculated, but taken as 0.1 eV. The transitions between bands are smeared by 0.1 eV, and their lifetimes, which would smooth peaks and dips, are left out.", "A reflectance is a flat surface's at normal incidence, and the colour is that of its mirror reflection in daylight. They and ε are means over polarisations. The film is free-standing and has that mean ε, and the sunlight is AM1.5G. The sphere is far smaller than the wavelength, and a value for a range is a mean over photon energy. The dip is the lowest clear local minimum from 390 to 750 nm, and its place is only rough.", "Local fields would change ε most for light polarised perpendicular to its layers.", "The lowest plasmon is taken as the first energy at which ε₁ rises through zero with an ε₂ under 2, or under 5 if that zero is sharp. The strongest peak of energy loss can lie far higher."], "values": {"unscreened_plasma_energy_of_free_electrons_eV": 5.82, "least_unscreened_plasma_energy_over_polarisations_eV": 1.82, "polarisation_of_plasmon_and_onset": "along a", "lowest_plasmon_eV": 6.62, "interband_onset_eV": null, "reflectance_percent": {"450 nm": 58, "550 nm": 64, "633 nm": 66, "650 nm": 66}, "permittivity_at_633_nm": {"ε1": -8.5, "ε2": 22}, "dip_in_reflectance": {"wavelength_nm": 480, "reflectance_percent": 55}, "interband_ε2": {"0.5 eV": 69, "0.75 eV": 26, "1 eV": 20, "1.25 eV": 21, "1.5 eV": 23, "2 eV": 21, "3 eV": 13, "5 eV": 4.3}, "plasmonic_quality_−ε1/ε2_at_633_nm": 0.39, "colour_CIELAB": {"L*": 83, "a*": 2, "b*": 5, "C*": 6}, "sunlight_absorbed_by_an_opaque_piece_percent": 32, "daylight_through_a_10_nm_film_percent": 24, "width_of_hyperbolic_range_eV": 0.75, "absorption_of_a_small_sphere_in_water_um2_per_um3": {"400 to 700 nm": 17, "700 to 1350 nm": 3.6}, "mean_interband_ε2_from_800_to_2500_nm": 27}, "structure": {"cell": {"a": 4.387, "b": 25.621, "c": 4.371}, "sites": [["In", "4c", 0, 0.1896, 0.25], ["Te", "4c", 0, 0.0746, 0.25], ["Te", "4c", 0, 0.3036, 0.25], ["Te", "4c", 0, 0.4332, 0.25]], "relaxed_in": "r²SCAN+rVV10", "starting_structure": "a calculated one from the Alexandria database"}, "ground_state": {"method": "r²SCAN+rVV10", "program": "dft", "energy_above_hull_meV_per_atom": 79, "magnetic_order": "none"}, "notes_on_the_results": {"notes": ["The free electrons' plasma energy is 5.82 eV (7.2 along a, 1.8 along b and 6.9 along c). The plasmon is given for light polarised along a, where the crystal conducts best. That polarisation's ε₁ first rises through zero at 6.14 eV, but with an ε₂ of 3.3 that is too damped to count as a plasmon. With such a loss a zero counts only if its width is under a fifth of its energy, and this one's width is 4.23 eV. The lowest zero that is sharp, or has little loss, is the plasmon at 6.62 eV. By axis, the lowest plasmons are: 6.62 eV (a zero at 6.14 eV is too damped) along a, none under 8 eV (a zero at 0.27 eV is too damped) along b and none under 8 eV (a zero at 6.07 eV is too damped) along c.", "Up to 8 eV, the mean ε₂ of the transitions between bands has a local peak of 6.3 at 7.2 eV. For light polarised along a, the ε₂ of the transitions between bands is already over 1 at 0.3 eV, the lowest energy that is looked at, so no onset is given. A clear window, in which it stays under 1 just above the plasmon, is looked for only where the plasmon lies under 5 eV.", "At 633 nm, depending on the polarisation, it reflects 68% along a, 63% along b and 66% along c, a contrast of 5 points.", "The absorption of a small sphere of it in water has no strong, clear peak between 0.5 and 5 eV, but rises to 126 μm² per μm³ by 5 eV. The sphere's plasmon needs ε₁ near −3.5 and a small ε₂.", "From 0.39 eV to 1.14 eV the crystal is hyperbolic: ε₁ is negative for one polarisation and positive for another, and in both larger in size than ε₂. The loss matters least at 0.72 eV, where ε is −111 + 47i along a, 30 + 16i along b and −113 + 51i along c. Its lower end is set by the positive ε₁, and just beyond it ε is 16 + 17i along b. Its upper end is set by the positive ε₁, and just beyond it ε is 29 + 29i along b.", "The remaining notes are on the crystal's structure and ground state.", "The crystal's relaxation began in space group P2_1/m with 8 atoms in the primitive cell, and ended within 0.03 Å of the higher symmetry of space group Cmcm."]}, "run_times": {"this_property": ["r²SCAN+rVV10 single point with independent-particle optics (8 atoms, 270 k-points, 67 empty bands): 12 min on 16 vCPUs (AMD EPYC)."]}}